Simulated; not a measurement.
{"step": "AlH(CH3)F* → Al(CH3)F* + H*", "face": "RuAl(100)", "about": "Part of a network of reactions for the thermal atomic layer deposition of RuAl on itself. The slab was cut from the crystal at rev-vdW-DF2's lattice (a = 2.993 Å), and is 8.8 Å thick, with its lowest 57% of atoms held and Al outermost. In rev-vdW-DF2 it had the lowest surface energy of 8 endings of 5 low-index faces that aren't polar, each in its smallest cell, at chemical potentials midway between those of the film's equilibria with its two neighbouring solids. In rev-vdW-DF2's tests of this slab with Cl, CO and an adatom, a finer k-mesh than the energies' moved an energy of adsorption by up to 0.02 eV (0.9%), a wider cell (where the site was the same) by 0.02 eV (0.9%), and more held layers by 0.02 eV (1.2%), where the percentages are of those energies' mean size.", "method": "Plane-wave PAW DFT in our DFT code. rev-vdW-DF2 made the structures and vibrations, from starts that learned potentials proposed, and r²SCAN+rVV10, optB88-vdW and RPBE are single points on those structures. optB88-vdW is close kin to rev-vdW-DF2, so their agreement shows little, and RPBE has no dispersion, so it binds large fragments too weakly. A star marks what is adsorbed. Each fragment is alone in its cell on a clean face, where a film that grows is crowded and rough. Energies are electronic, with no zero-point energy unless they say so. The slab is Al48Ru36, with its lowest 48 atoms held, in a cell of 1.07 nm² by 27.5 Å, with a dipole correction. Its k-mesh is 2×2 shifted for structures and 3×3 for energies, which are extrapolated from a Gaussian smearing of 0.2 eV. Each energy had a search for lower electronic states. rev-vdW-DF2's also tested for a magnet, and the other methods have spin only where it found one. Wavenumbers are with the slab held still, so by the reduced mass the stretch of a bond to one of its atoms is too low, by up to about half where that atom is much the lighter. Reactants and products are each at their lowest found, and apart, from runs that aren't among those timed here. Free molecules and solids were relaxed in rev-vdW-DF2 too, in cells and meshes of their own, and each method has one cutoff for them and the slab. Atoms count as bonded within 1.22 times the sum of their covalent radii plus 0.1 Å, and hollows of different stacking aren't told apart.", "search": "The learned potential PET-MAD began 18 scans and 40 guesses with the bonds half made, and refined the lowest, which it also tried at 24 other places. Another learned potential climbed from 32 copies of the lowest tops. DFT tried 2 of the lowest paths, and a lower one may exist. Moves between sites and conformers are taken to be faster than the step. One calculator jumped between all these structures, which is the likely cause of any warning on its trajectory's energy.", "known_errors": ["Against 15 barriers of small molecules on Ru, Rh, Ir and NiAl, derived from measurements (three are those of functionals that match molecular beams, one of them RPBE), the mean absolute error was 0.41 eV (46% of the mean size) in rev-vdW-DF2, 0.50 (55%) in r²SCAN+rVV10, 0.35 (39%) in optB88-vdW and 0.16 (18%) in RPBE. On average rev-vdW-DF2 put the 7 from the gas 0.56 eV (77%) too low, the 5 splittings on the surface 0.29 eV (31%) too low and the 3 recombinations 0.28 eV (22%) too high. In rev-vdW-DF2, 29 differences between them of over 0.2 eV (0.87 on average) were 58% off, and 86% had the right sign. So rev-vdW-DF2 missed our pass mark (0.2 eV and 25%, with differences under 50% off and 85% right in sign). RPBE met it. Trends between faces are barely tested. No measured case had a halogen, a precursor or a large ligand, or was on Mo or a silicide.", "In all 26 whole reactions that were checked against tabulated enthalpies (of metal halides, carbonyls and RuO₄), all four methods put the way from the gaseous precursor to the film too far uphill, by a mean 1.6 to 1.9 eV a molecule (47% to 57% of the mean size). Their spread doesn't show this error, and how it's shared among the steps is unknown.", "A random 162 steps were searched again on PET-MAD alone, about three times as hard and from another seed. In rev-vdW-DF2 its top was over 0.1 eV lower (about 14% of a typical barrier) in 24, and that much higher in 11. Only 10 of the lower ones were converged saddles that lead to the products, and those were at most 0.5 eV lower.", "As a test of the program alone, VASP made r²SCAN+rVV10 single points on the same structures for 1099 steps of smaller fragments without spin. Its barriers differed from our DFT code's by a mean 0.004 eV (0.6% of their mean size), and by at most 0.03."], "outcome": "The top is a saddle that was converged on DFT's forces, with a negative curvature along its mode. DFT relaxations from its two sides gave the structures before and after it. Those could stop at 0.05 eV/Å, so either may be a shelf and no true minimum.", "top_above_the_reactants_eV": {"rev-vdW-DF2": 1.06, "r²SCAN+rVV10": 1.27, "optB88-vdW": 1.02, "RPBE": 0.97, "range": "0.30 eV, 28% of their mean size (0.25 eV without RPBE)"}, "top_above_the_free_molecule_eV": {"rev-vdW-DF2": -1.29, "r²SCAN+rVV10": -1.36, "optB88-vdW": -1.35, "RPBE": -0.8, "range": "0.56 eV, 47% of their mean size (0.07 eV without RPBE)", "signs": "agree"}, "reaction_energy_eV": {"rev-vdW-DF2": 0.82, "r²SCAN+rVV10": 1.04, "optB88-vdW": 0.77, "RPBE": 0.73, "range": "0.31 eV, 37% of their mean size (0.27 eV without RPBE)", "signs": "agree"}, "rates": {"about": "By transition-state theory, at kT/h over the highest in free energy of the top and the two sides, with no tunnelling, diffusion or count of equivalent paths. Where two fragments meet, a constant is per site, and is to be multiplied by both coverages. The adsorbate's atoms vibrate harmonically on a rigid slab, with imaginary modes and those under 50 cm⁻¹ raised to that, which understates the entropy of what is loosely bound.", "°C": [200, 300, 400], "forward": {"rev-vdW-DF2_zero_point_change_to_the_top_eV": -0.09, "rev-vdW-DF2_prefactor_over_the_top_at_300_°C_per_s": "3.4e+13", "log10_rate_constant_per_s": {"rev-vdW-DF2": [3.2, 5.0, 6.4], "r²SCAN+rVV10": [0.8, 3.1, 4.7], "optB88-vdW": [3.5, 5.4, 6.6], "RPBE": [4.1, 5.8, 7.0], "range": [3.3, 2.7, 2.3], "range_without_RPBE": [2.7, 2.3, 1.9]}}, "backward": {"rev-vdW-DF2_zero_point_change_to_the_top_eV": -0.05, "rev-vdW-DF2_prefactor_over_the_top_at_300_°C_per_s": "8.2e+12", "log10_rate_constant_per_s": {"rev-vdW-DF2": [10.9, 11.3, 11.6], "r²SCAN+rVV10": [10.9, 11.3, 11.6], "optB88-vdW": [10.8, 11.2, 11.5], "RPBE": [10.9, 11.3, 11.5], "range": [0.1, 0.1, 0.1], "range_without_RPBE": [0.1, 0.1, 0.1]}}, "from_the_gas": {"about": "Of an ideal gas that is trapped at every collision, and then either leaves or takes this step, on 15 sites a nm².", "collisions_per_site_and_s_at_10_Pa": [10000.0, 9300.0, 8600.0], "log10_chance_per_collision": {"rev-vdW-DF2": [0.0, 0.0, 0.0], "r²SCAN+rVV10": [0.0, 0.0, 0.0], "optB88-vdW": [0.0, 0.0, 0.0], "RPBE": [0.0, 0.0, 0.0], "range": [0.0, 0.0, 0.0], "range_without_RPBE": [0.0, 0.0, 0.0]}}}, "in_rev-vdW-DF2": {"apart": {"AlH(CH3)F*": "Al to 4 Al and 1 Ru; F to 1 Al; H to 1 Al", "Al(CH3)F*": "Al to 4 Al and 1 Ru; F to 1 Al", "H*": "H to 1 Al"}, "along_the_path": {"before": {"eV_against_the_top_on_the_structures_mesh": -1.06, "parting_Al1–H7_Å": 1.76, "bonded": "Al to 4 Al and 1 Ru; F to 1 Al; H to 1 Al"}, "top": {"eV_against_the_top_on_the_structures_mesh": 0.0, "parting_Al1–H7_Å": 3.67, "bonded": "Al to 4 Al and 1 Ru; F to 1 Al; H to 1 Al"}, "after": {"eV_against_the_top_on_the_structures_mesh": -0.26, "parting_Al1–H7_Å": 4.81, "bonded": "Al to 4 Al and 1 Ru; F to 1 Al; H to 1 Al"}}, "at_the_top": {"bonds_to_the_slab_Å": {"Al1–Ru(s)": [2.43], "Al1–Al(s)": [2.69, 2.84, 2.91, 3.0], "F6–Al(s)": [1.9], "H7–Al(s)": [1.76]}, "own_bonds_Å": {"Al1–C2": 1.96, "C2–H3": 1.1, "C2–H4": 1.1, "C2–H5": 1.1, "Al1–F6": 1.85}, "bader_charge_e": -0.48, "bader_charges_e": {"Al1": 1.99, "C2": -0.73, "H3": 0.0, "H4": 0.01, "H5": -0.0, "F6": -0.97, "H7": -0.79}, "work_function_eV": {"clean": 3.36, "with_it": 3.72}, "d_band_centre_of_the_bonded_atoms_when_clean_eV": -1.24, "largest_move_of_a_slab_atom_Å": 0.6, "wavenumbers_cm-1": "232i 54 68 94 129 181 186 248 331 471 612 626 640 659 1176 1246 1393 1396 2927 3001 3010", "structure_Å": "Al1 0.00 0.00 1.76; C2 -0.83 -0.22 3.52; H3 -0.75 -1.27 3.88; H4 -0.34 0.42 4.27; H5 -1.90 0.03 3.50; F6 1.80 0.30 2.06; H7 -2.07 3.02 1.57; Ru(s) -0.14 -0.05 -0.66; Al(s) 0.32 -2.33 0.05; Al(s) -0.69 2.23 0.15; Al(s) 2.16 0.35 0.20; Al(s) -2.39 -0.52 0.03; Al(s) -2.96 3.57 0.16"}}, "notes": ["No barrier was sought between the gas and its adsorbed state."], "run_times": ["a search for a fragment's poses with the learned potential PET-MAD (91 atoms): 564 s on 16 vCPUs (Intel Xeon).", "a search for a step's saddles with the learned potential PET-MAD (91 atoms): 1,669 s on 16 vCPUs (Intel Xeon).", "rev-vdW-DF2 search for a saddle and its ends in our DFT code, with the learned potential PET-MAD choosing the steps (91 atoms): 593 s on 16 vCPUs (AMD EPYC).", "rev-vdW-DF2 relaxation of a slab in our DFT code (84 atoms): 28 s on 16 vCPUs (AMD EPYC).", "rev-vdW-DF2 single point on a slab in our DFT code, with a search for lower electronic states, 3 runs (84 to 91 atoms): 16 to 287 s each on 16 vCPUs (AMD EPYC, Intel Xeon).", "r²SCAN+rVV10 single point on a slab in our DFT code, with a search for lower electronic states, 2 runs (84 to 91 atoms): 105 to 128 s each on 16 vCPUs (AMD EPYC).", "optB88-vdW single point on a slab in our DFT code, with a search for lower electronic states, 2 runs (84 to 91 atoms): 30 to 70 s each on 16 vCPUs (AMD EPYC, Intel Xeon).", "RPBE single point on a slab in our DFT code, with a search for lower electronic states, 2 runs (84 to 91 atoms): 25 to 66 s each on 16 vCPUs (AMD EPYC).", "searches for saddles and their ends with a learned potential, and not DFT (91 atoms): 21 s on one shared H100.", "rev-vdW-DF2 force constants of an adsorbate by finite differences in our DFT code, 2 runs (91 atoms): 215 to 445 s each on 16 vCPUs (AMD EPYC, Intel Xeon)."]}